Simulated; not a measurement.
{"material": "amorphous Si₆₉La₂₁Al₁₀ oxide", "nominal_atomic_percent": {"Al": 3.51, "La": 7.38, "O": 64.85, "Si": 24.25}, "how_its_cells_were_made": "The learned potential PET-MAD-S 1.6 cooled 6 melts of about 100 atoms (starting temperature 3500 to 4400 K) at 77 to 97 K/ps, with its pressure corrected to DFT's, to 45% of their starting temperature, and then to 300 K in a few ps. VASP, in r²SCAN+rVV10 without spin, then relaxed each glass's atoms and volume at 0 K. Springs kept the hot anions from pairing. So fast a quench leaves more disorder than a real glass has, and the composition may really crystallise or unmix.", "cell": "Number 4 of 6. One cell's values scatter about the glass's.", "atoms_in_the_cell": {"Al": 4, "La": 8, "O": 66, "Si": 24}, "structure": {"method": "A learned potential's quench, last relaxed in r²SCAN+rVV10 by our DFT code.", "cubic_cell_side_angstrom": 11.25, "positions_angstrom": {"Al": [[4.03, 6.91, 10.31], [5.73, 2.95, 8.62], [1.52, 10.78, 5.52], [1.57, 6.4, 0.63]], "La": [[6.19, 2.05, 3.46], [0.59, 3.67, 10.49], [0.83, 11.14, 0.69], [0.98, 8.73, 9.11], [6.78, 6.87, 1.55], [9.62, 0.79, 4.53], [3.9, 4.8, 2.14], [8.24, 10.47, 1.04]], "O": [[5.51, 3.89, 7.18], [10.94, 3.55, 6.07], [8.04, 10.88, 6.82], [4.27, 0.23, 10.04], [9.07, 1.86, 6.81], [1.94, 7.51, 4.65], [10.97, 9.16, 11.15], [11.11, 5.07, 3.93], [8.65, 5.46, 10.25], [3.96, 2.48, 5.6], [11.09, 6.55, 0.39], [9.33, 4.02, 8.22], [6.68, 6.47, 5.53], [4.18, 2.7, 9.36], [6.35, 9.11, 7.84], [2.41, 1.03, 8.24], [8.09, 6.37, 7.81], [2.0, 1.76, 10.66], [6.84, 1.5, 5.53], [6.82, 3.86, 9.59], [6.66, 4.37, 2.25], [2.91, 4.57, 6.9], [2.01, 4.7, 0.66], [0.47, 0.47, 6.57], [3.5, 9.02, 3.18], [0.3, 10.93, 9.12], [4.84, 6.26, 0.44], [6.28, 9.64, 5.21], [2.08, 7.08, 7.31], [10.29, 7.7, 3.71], [2.37, 6.73, 2.18], [2.39, 9.46, 6.37], [8.34, 8.4, 6.23], [9.15, 2.83, 10.42], [2.72, 0.04, 1.92], [2.35, 0.71, 4.57], [4.59, 9.81, 0.91], [10.94, 2.32, 3.71], [9.71, 7.65, 9.59], [5.14, 10.95, 3.21], [9.32, 6.09, 5.54], [2.35, 7.32, 10.63], [5.15, 6.69, 3.31], [4.25, 7.43, 5.81], [8.29, 3.09, 3.87], [6.72, 1.54, 8.23], [3.94, 6.03, 8.83], [11.25, 2.26, 8.36], [4.72, 8.72, 9.87], [2.39, 9.88, 10.54], [7.56, 1.59, 1.16], [4.6, 4.91, 4.93], [8.78, 7.98, 0.82], [1.01, 8.87, 2.51], [7.02, 10.05, 10.34], [8.71, 5.72, 3.03], [9.21, 3.7, 1.49], [6.98, 7.47, 9.86], [1.87, 3.46, 4.41], [1.33, 5.13, 8.95], [10.06, 10.23, 2.61], [10.11, 1.18, 0.81], [0.13, 9.98, 4.73], [7.64, 11.22, 3.46], [3.84, 2.54, 3.03], [6.84, 8.98, 2.59]], "Si": [[0.8, 0.82, 8.1], [6.49, 10.09, 3.67], [7.21, 9.53, 6.54], [10.93, 9.16, 3.42], [3.9, 10.34, 2.31], [8.36, 6.76, 9.33], [8.07, 6.8, 6.26], [2.58, 5.63, 8.07], [8.22, 4.17, 2.7], [2.26, 8.01, 3.14], [7.52, 1.21, 6.92], [0.25, 3.58, 4.51], [6.36, 8.94, 9.45], [2.93, 2.19, 4.35], [10.16, 2.96, 7.33], [3.23, 1.45, 9.61], [2.71, 7.91, 6.03], [9.92, 6.16, 4.05], [3.96, 10.04, 10.68], [8.94, 2.28, 0.71], [10.13, 7.79, 0.0], [8.38, 3.98, 9.57], [5.19, 6.45, 4.89], [4.25, 3.94, 6.24]]}}, "density": {"method": "The volume that VASP's r²SCAN+rVV10 gave after the learned potential's quench.", "known_error": "It was 4% from the measured density (root mean square) in 45 oxide glasses and dense films.", "g_per_cm3": 3.44}, "thermal_conductivity": {"method": "Calculated by the harmonic theory of Allen and Feldman, in r²SCAN+rVV10 without spin, by our plane-wave PAW DFT code. That relaxed the cell's atoms again at its volume, to 0.003 eV/Å, and found its force constants by perturbation theory, at 500 eV and Γ. They were interpolated to 4×4×4 wavevectors, with the long-ranged forces of the Born charges. A mode's diffusivity sums its couplings to the others by the heat flux, and we gave that sum's delta function a Gaussian's standard deviation of 1.3 meV, which is four spacings of the lower half of the modes. The modes have Bose–Einstein statistics, and the structure is frozen at every temperature. Anharmonicity, the long free paths of sound waves, any electrons' heat and a film's interfaces are left out.", "known_error": "It usually reads low, and it failed its check on films. For about 55 bulk oxide glasses at room temperature, it gave a median 0.8 of the measured value, and 0.65 to 1.1 for eight in ten. About a quarter of those were measured as diffusivities, which we multiplied by our own heat capacities. For 19 oxide and nitride films the median was 0.8 too, but that range was 0.5 to 1.6, and it predicted the changes between one laboratory's films no better than assuming none. In–Zn and In–Ga–Zn oxides read 0.45 to 0.75, and no oxide of Hf or Zr could be checked. Other temperatures are nearly unchecked, and the cold values can be much lower still, as Si₃N₄'s was at 100 K.", "at_300_k_w_per_m_k": 0.755, "along_x_y_and_z_at_300_k_w_per_m_k": [0.759, 0.791, 0.715], "by_temperature_w_per_m_k": {"100 K": 0.384, "150 K": 0.525, "200 K": 0.626, "250 K": 0.699, "300 K": 0.755, "400 K": 0.831, "500 K": 0.879, "600 K": 0.911}}, "dielectric_response": {"method": "Perturbation theory in r²SCAN+rVV10 by our DFT code, on a shifted 2×2×2 mesh, with the ions' part from the harmonic modes at Γ. One soft mode can dominate that part in a cell.", "known_error": "These weren't themselves checked against measurements. In 356 oxide cells both constants were a median 2% above those of a method in VASP, whose static constant erred by about 25% against measured oxides. That one was 1.6 to 1.8 times too high for five of nine films with much La or Zr, and only 0.4 to 0.6 of the four highest measured constants, those of Nb₂O₅, SrTa₂O₆, LaLuO₃ and a bismuth borate.", "electronic_dielectric_constant": 2.71, "static_dielectric_constant": 8.47, "mean_born_charges_e": {"Al": 2.7, "La": 3.89, "O": -1.82, "Si": 3.25}}, "run_times": ["r²SCAN+rVV10 relaxation, perturbation theory with a field and Allen–Feldman sums in our DFT code (102 atoms): 459 s on 16 vCPUs (AMD EPYC)."]}